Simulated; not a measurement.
{"formula": "NiSe2", "space_group": "Pa-3", "property": "electric field gradients and quadrupole couplings", "method": {"name": "r²SCAN", "program": "our DFT code", "known_error": "In our tests on 74 crystals, none a known magnet or with a U, 83 quadrupole couplings lay typically 10% from the measured ones, but small ones can be far off, and in four salts with nearly degenerate d orbitals Fe's Mössbauer splittings were mostly 1.6 to 3 times too large."}, "notes": ["The gradients are for atoms at rest. Vzz is the tensor's principal value of largest size. A coupling is the size of eQVzz/h, for the isotope's tabulated quadrupole moment Q (Stone, IAEA, INDC(NDS)-0833, 2021).", "The gradient at Ni is less sure than the known error says. In our repeats of gradients over 0.3 × 10²¹ V/m² that passed our other checks, our DFT code's and VASP's sizes differed by over a quarter at 17 of 48 sites of Ni and 12 of 44 of Ir, against 4% of all others.", "The gradients are those of the magnetic state, whose order, uneven filling of the orbitals or slight distortion can give a site a gradient or an asymmetry that the structure's symmetry forbids. Where it makes a site's atoms differ, the largest is given. An NQR line leaves out the hyperfine field of that order, which would split it.", "The remaining notes are on the crystal's structure and ground state.", "r²SCAN's large moments can open a gap in a chalcogenide or pnictide of Fe, Co or Ni that is really a metal, as FeSe is, though a real gap may also be over twice as wide.", "r²SCAN can choose the wrong magnetic order, or give one to a crystal that really has none."], "caution": "The crystal's structure or ground state is in some doubt; see the notes after the results.", "structure": {"cell": {"a": 6.034}, "sites": [["Ni", "4a", 0, 0, 0], ["Se", "8c", 0.3861, 0.3861, 0.3861]], "relaxed_in": "r²SCAN", "starting_structure": "a measured one from the Crystallography Open Database"}, "values": {"sites": {"Ni": {"Vzz_1e21_V_per_m2": -1.22, "asymmetry": 0.34, "Vzz_axis": "at 60° to its shortest bond (to Se)", "isotope": "61Ni", "quadrupole_coupling_size_MHz": 4.76, "highest_NQR_line_MHz": 2.42}, "Se": {"Vzz_1e21_V_per_m2": 41.4, "asymmetry": 0.13}}}, "ground_state": {"method": "r²SCAN", "program": "our DFT code", "energy_above_hull_meV_per_atom": 0, "magnetic_order": "antiferromagnetic"}, "notes_on_the_results": {"notes": ["By Löwdin's projections, Ni's d orbitals hold 8.62 electrons, and dxy + dx²−y² − (dxz + dyz)/2 − dz² is −0.06, with z along the axis of Vzz. These counts move charge from anions to cations, so they compare only between sites with like neighbours, and to about 0.03 electron. A positive imbalance makes Vzz more positive, but uneven p orbitals, which aren't counted, often outweigh it.", "The remaining notes are on the crystal's structure and ground state.", "In its magnetic order, a distortion strains the crystal by up to 0.2% and shifts atoms by up to 0.02 Å, which is averaged out in the structure that is given."]}, "run_times": {"this_property": ["Our DFT code, r²SCAN single point with electric field gradients (24 atoms, 216 k-points, spin-polarised): 2.2 min on 16 vCPUs (AMD EPYC).", "Our DFT code, r²SCAN single point (24 atoms, 216 k-points, spin-polarised): 2.6 min on 16 vCPUs (AMD EPYC).", "Together these used 77 vCPU-minutes."]}}